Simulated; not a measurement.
{"formula": "Gd2Cu(SeO3)4", "space_group": "P2_1/c", "property": "relaxed structure and formation energy", "method": {"name": "r²SCAN", "program": "dft", "known_error": "On oxides and halides in our tests, it missed measured formation enthalpies by 0.07 eV per atom and volumes by 1% on average. Its competing phases and elements may have used any of our builds. Put on one zero, their energies agreed within 0.13 meV per atom in nine of ten, but about one magnetic run in fifty ended in another state."}, "notes": ["The hull is built from a list of measured and predicted phases of these elements, in the same method. Most of those were relaxed by a learned potential and then loosely by DFT, which in a few left the potential's cell as it was.", "In our tests the cohesive energies of 22 transition metals missed by 0.4 eV per atom on average, and a compound carries its elements' errors in proportion.", "A label such as Se1 counts that element's sites, in the structure's order.", "Our list of phases has no other structure of this formula, so none was compared.", "r²SCAN binds monovalent Cu in oxides too weakly against divalent Cu and the metal, by about 0.1 eV for each Cu atom in our test against measurement. So it makes Cu₂O unstable against CuO and Cu, though the real one is stable.", "r²SCAN can choose the wrong magnetic order, or give one to a crystal that really has none."], "caution": "Some of these results are doubtful; see the notes after them.", "structure": {"cell": {"a": 10.559, "b": 6.918, "c": 8.16, "beta": 110.34}, "sites": [["Gd", "4e", 0.4172, 0.1623, 0.264], ["Cu", "2a", 0, 0, 0], ["Se", "4e", 0.1372, 0.1651, 0.38], ["Se", "4e", 0.3123, 0.6766, 0.3642], ["O", "4e", 0.0562, 0.1186, 0.8256], ["O", "4e", 0.1542, 0.1126, 0.1816], ["O", "4e", 0.3023, 0.2241, 0.4728], ["O", "4e", 0.3435, 0.6136, 0.5733], ["O", "4e", 0.3913, 0.5078, 0.2796], ["O", "4e", 0.4384, 0.6512, 0.9096]], "relaxed_in": "r²SCAN", "before_relaxation": {"source": "a measured one from the Crystallography Open Database", "space_group": "P2_1/c", "cell": {"a": 10.51, "b": 6.935, "c": 8.185, "beta": 110.53}, "sites": [["Gd", "4e", 0.4162, 0.1631, 0.2653], ["Cu", "2a", 0, 0, 0], ["Se", "4e", 0.1367, 0.1587, 0.3811], ["Se", "4e", 0.3113, 0.6765, 0.364], ["O", "4e", 0.0502, 0.1296, 0.8258], ["O", "4e", 0.1552, 0.1141, 0.1842], ["O", "4e", 0.3006, 0.2254, 0.4755], ["O", "4e", 0.3424, 0.6168, 0.5735], ["O", "4e", 0.3898, 0.5081, 0.2792], ["O", "4e", 0.4376, 0.651, 0.9084]]}}, "values": {"formation_energy_eV_per_atom": -1.687, "energy_above_hull_meV_per_atom": 0, "cohesive_energy_eV_per_atom": 4.64, "band_gap_eV": 1.67, "gap_is_direct": false, "least_direct_gap_eV": 2.18, "density_g_per_cm3": 5.26, "volume_Å3_per_atom": 14.71, "magnetic_order": "ferrimagnetic", "kind_of_order_is_decided_in_this_method": false, "net_moment_μB_per_formula_unit": 13.0, "dimensions_of_bonding": 3, "is_polar": false, "nearest_neighbours_Å": {"Se–O": 1.68, "Cu–O": 1.91, "Gd–O": 2.39}, "neighbours": {"Gd": "10 O at 2.39 to 2.87 Å", "Cu": "4 O (2 at 1.91 and 2 at 1.94 Å) [CuO₄ square]", "Se1 and Se2": "3 O at 1.68 to 1.73 Å [SeO₃ trigonal pyramid]", "O1": "1 Se at 1.70 Å and 1 Cu at 1.91 Å (Se–O–Cu 116°)", "O2": "1 Se at 1.73 Å, 1 Cu at 1.94 Å (Se–O–Cu 118°) and 1 Gd at 2.64 Å", "O3 and O5": "1 Se at 1.69 to 1.71 Å and 2 Gd at 2.39 to 2.45 Å", "O4": "1 Se at 1.68 Å and 2 Gd at 2.41 and 2.87 Å", "O6": "1 Se at 1.73 Å and 3 Gd (1 at 2.45, 1 at 2.57 and 1 at 2.74 Å)"}, "shortest_distances_of_other_pairs_Å": {"Gd–Gd": 3.92}, "lowest_mixture_of_other_formulas": [{"formula": "Gd2(SeO3)3", "space_group": "P-1", "share_of_atoms": 0.737, "formation_energy_eV_per_atom": -1.996, "structure_is_by_analogy": true}, {"formula": "CuSeO3", "space_group": "Pbca", "share_of_atoms": 0.263, "formation_energy_eV_per_atom": -0.789, "structure_is_from": "the Materials Project"}], "energy_above_that_mixture_meV_per_atom": -8}, "measured": ["Measured at an unlisted temperature: a = 10.510 Å, b = 6.935 Å, c = 8.185 Å and β = 110.53° (Zeitschrift für anorganische und allgemeine Chemie 629, 556, 2003; COD 1536556). The relaxed volume is the same. In the measured cell, the relaxed fractional coordinates put every atom within 0.10 Å of its measured place.", "Measured: volume 14.70 Å³/atom (diffraction)."], "notes_on_the_results": {"notes": ["DFT reaches this structure both by itself and after a learned potential has taken the relaxation's first steps. No distortion of lower symmetry was looked for, except any that an order of spins or orbitals brings, so the crystal may be unstable against one.", "The lowest orders that were compared lie within 1 meV per magnetic atom of each other, so in this method the crystal would order only below about 10 K, if at all, unless other pairs of spins couple more strongly.", "Through its 10 O, Gd shares faces with 2 Gd, edges with 3 Gd and 3 Se, and corners with 1 Cu and 4 Se. Through its 4 O, Cu shares corners with 2 Gd and 4 Se. Through its 3 O, Se1 shares an edge with 1 Gd, and corners with 1 Gd and 2 Cu. Through its 3 O, Se2 shares edges with 2 Gd, and corners with 3 Gd.", "The formation energy is relative to ferromagnetic hcp Gd, fcc Cu, trigonal Se and O₂ molecules.", "The relaxed crystal is itself among the listed phases, one from the Materials Project, and the Materials Project or the COD lists a sample in its space group.", "The magnetic order is undecided, since the lowest states are too close to rank with confidence.", "The band gap runs from the top of the valence bands at the zone-boundary point k = (0.5, 0, 0) in the minority spin to the bottom of the conduction bands at the zone-boundary point k = (0.5, 0, 0) in the other. The least direct gap within one spin lies at the zone-boundary point k = (0.5, 0, 0). Here k is in the reciprocal axes of the conventional cell.", "Without a U, the gap in r²SCAN of a compound with moments on an open d shell can be several times too narrow."]}, "run_times": {"relaxation_and_ground_state": ["The learned potential PET-OMat, first guess at the structure, which DFT may not use (38 atoms): 17 s on 4 vCPUs (AMD EPYC).", "r²SCAN single point, 25 runs (spin-polarised): from 15 s (38 atoms, 18 k-points) to 71 s (38 atoms, 72 k-points) on 16 vCPUs (AMD EPYC), summing to 11 min.", "r²SCAN relaxation, 2 runs (38 atoms, spin-polarised): 26 s (12 k-points, 5 steps) and 36 s (18 k-points, 7 steps) on 16 vCPUs (AMD EPYC).", "r²SCAN single point with band energies, 2 runs (38 atoms, 72 k-points, spin-polarised): 50 s (bands at 17 k-points) and 94 s (bands at 56 k-points) on 16 vCPUs (AMD EPYC).", "Together these used 3.9 vCPU-hours."]}}